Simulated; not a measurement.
{"reaction": "AgEt → AgH + C2H4", "what": "β-Hydride elimination from Et in ethylsilver, in the gas", "ligands": {"Et": "ethyl"}, "about": "Each species is calculated as one uncharged molecule in vacuum, in its lowest form found, whatever its form in a real solid, liquid or vapour. Molecules are chosen to fill series, and some have never been made.", "series": ["β-Hydride elimination from Et in MEt, in the gas", "β-Hydride elimination from X in AgX, in the gas"], "method": {"program": "The DFT code, in Gaussian basis sets, with all electrons and scalar relativity (X2C).", "structures": "Shapes, conformers and spins were searched with the learned potential OrbMol-v2. The lowest few of each spin were then relaxed in PBE0-D3(BJ), which also gave the harmonic vibrations. That used x2c-TZVPPall on C and H, and the energies' basis on other atoms.", "energies": "Single points on those structures, each with a search for lower electronic states, in x2c-TZVPPall (quadruple zeta from K on) with added diffuse functions, and with no counterpoise correction. Open shells are unrestricted, and so is a singlet where that lowers it. Each species has the spin that is lowest in ωB97M-V, which is the main method. ωB97M(2) is a double hybrid. Its second-order term can fail badly for a partly filled d shell, above all in the first row.", "CCSD(T)": "On restricted Hartree–Fock orbitals, in x2c-TZVPPall, plus MP2's change on going to x2c-QZVPPall with added diffuse functions. Hf to Hg instead have cc-pwCVTZ-PP and cc-pwCVQZ-PP, with core potentials. The valence is correlated, with any shells just under it, and the rest is frozen. It isn't extrapolated to a complete basis.", "thermal_terms": "An ideal gas at 1 bar, of rigid rotors with PBE0-D3(BJ)'s unscaled harmonic vibrations. The entropy of modes under about 100 cm⁻¹ is damped by Grimme's formula. Only one conformer counts, so entropies and free energies of floppy molecules are rough. All the methods share these terms, and the spin–orbit shift.", "charges_and_bond_orders": "Intrinsic charges and spin populations come from the DFT code's own form of intrinsic atomic orbitals, and bond orders are Wiberg–Mayer indices in similar orbitals.", "spin_orbit_coupling": "Its shift is that of self-consistent two-component PBE0, in a triple-zeta basis with spin–orbit core potentials on heavy atoms. A light degenerate radical has its first-order lowering instead, and a free F, Cl or Br atom has its hydride's shift plus that lowering (an atom's from the DFT code's built-in PBE atom)."}, "check_against_measurements": "This kind of step is unchecked, as the check had no such case. On 16 measured enthalpies of reductive elimination (of H2, CH4, SiH4 or a halogen, mostly from groups 13 and 14), ωB97M-V is off by a mean of 11 kJ/mol (3.7%), and passes the marks that were set beforehand.", "check_of_the_search": "Of 139 random reactions that were searched again, with 2.5 times the effort and other random starts, 0 of 263 species and 2 of 32 saddles came out over 4 kJ/mol lower. The largest fall in a barrier was 41 kJ/mol (13%). The reaction enthalpies moved by a mean of 0.1 kJ/mol (0.04%). That leaves out 1 whose repeat hadn't ended.", "products_less_reactants": {"enthalpy_at_298_K_kJ_per_mol": {"ωB97M-V": 79.5, "PBE0-D3(BJ)": 99.9, "r²SCAN-D4": 96.5, "ωB97M(2)": 89.1, "CCSD(T)": 89.6}, "agreement": "The 5 values agree on its sign. They span 20 kJ/mol, or 26% of ωB97M-V's.", "its_parts_kJ_per_mol": {"ωB97M-V electronic energy": 97.4, "spin–orbit shift": 0.2, "PBE0-D3(BJ) zero-point energy": -23.0, "heating to 298 K": 4.9}, "PBE0-D3(BJ)_entropy_at_298_K_J_per_mol_K": 127, "ωB97M-V_Gibbs_energy_at_1_bar_kJ_per_mol": {"298 K": 42, "500 K": 16, "700 K": -10}, "D3(BJ)_dispersion's_part_of_PBE0's_value_kJ_per_mol": 6.0}, "barrier": {"path": "One step, in the reactant's spin, in which a hydrogen moves from the ligand's β carbon to the centre, through a four-membered ring. No other mechanism was searched, and one may be faster.", "search": "It's the lowest found in 16 tries with the learned potential OrbMol-v2, refined in PBE0-D3(BJ). It was followed downhill to both sides in PBE0-D3(BJ) too.", "check_against_measurements": "This reaction counts as unchecked, as the check had too few cases like it. A check on 9 measured activation energies (of β-hydride elimination from alkyls of B, Al and Ga, and of the decay of SiH4, Si2H6 and GeH4) missed its marks, as only 5 gave a saddle in PBE0. With ωB97M-V added for such saddles, 9 of the same cases give one, and ωB97M-V is off by a mean of 10 kJ/mol (6.3%), and most on Si2H6, whose saddle lies under its products. Its changes between like molecules are 83% off, and too few are clear for a verdict.", "from_the_separate_reactants_to_the_saddle_without_tunnelling": {"enthalpy_at_298_K_kJ_per_mol": {"ωB97M-V": 210.8, "PBE0-D3(BJ)": 225.6, "r²SCAN-D4": 226.2, "ωB97M(2)": 221.0, "CCSD(T)": 228.4}, "agreement": "The 5 values agree on its sign. They span 18 kJ/mol, or 8% of ωB97M-V's.", "its_parts_kJ_per_mol": {"ωB97M-V electronic energy": 229.9, "spin–orbit shift": -0.6, "PBE0-D3(BJ) zero-point energy": -17.9, "heating to 298 K": -0.6}, "PBE0-D3(BJ)_entropy_at_298_K_J_per_mol_K": -6, "ωB97M-V_Gibbs_energy_at_1_bar_kJ_per_mol": {"298 K": 213, "500 K": 214, "700 K": 215}, "D3(BJ)_dispersion's_part_of_PBE0's_value_kJ_per_mol": -0.7}, "saddle_in_PBE0-D3(BJ)": {"imaginary_wavenumber_cm⁻¹": 1341, "breaking": [{"bond": "C–H", "length_Å": 1.654, "order": 0.47}, {"bond": "Ag–C", "length_Å": 2.241, "order": 0.31}], "forming": [{"bond": "Ag–H", "length_Å": 1.83, "order": 0.18}], "moving_hydrogen's_intrinsic_charge_e": -0.37, "centre's_intrinsic_charge_e": 0.79, "atoms_Å": "Ag 0.000 0.000 0.000; C 0.458 2.190 0.384; C 1.421 1.366 1.067; H -0.775 1.571 -0.528; H -0.283 2.717 0.973; H 0.779 2.751 -0.485; H 1.335 1.261 2.140; H 2.418 1.295 0.653"}}, "rates": {"method": "Transition-state theory for this one path, with no tunnelling or recrossing. It's capped where the step or its reverse would outrun the collisions of hard spheres 5 Å across. It's the forward rate alone, in the high-pressure limit, so a small molecule at a reactor's pressure can be far slower, and a surface far faster. The rates aren't checked against measurements, and an error of 10 kJ/mol changes one 8-fold at 300 °C. The methods share their entropies, whose error can be tenfold too, and isn't in the spread.", "200 °C": {"log10_of_the_rate_per_s": {"ωB97M-V": -10.6, "PBE0-D3(BJ)": -12.2, "r²SCAN-D4": -12.3, "ωB97M(2)": -11.7, "CCSD(T)": -12.5}, "spread_across_methods_in_powers_of_ten": 2.0, "in_ωB97M-V": {"set_by": "the saddle", "ΔH_kJ_per_mol": 211, "log10_of_the_prefactor_of_exp(−ΔH/RT)_per_s": 12.7}}, "300 °C": {"log10_of_the_rate_per_s": {"ωB97M-V": -6.4, "PBE0-D3(BJ)": -7.8, "r²SCAN-D4": -7.8, "ωB97M(2)": -7.4, "CCSD(T)": -8.0}, "spread_across_methods_in_powers_of_ten": 1.6, "in_ωB97M-V": {"set_by": "the saddle", "ΔH_kJ_per_mol": 211, "log10_of_the_prefactor_of_exp(−ΔH/RT)_per_s": 12.8}}, "400 °C": {"log10_of_the_rate_per_s": {"ωB97M-V": -3.5, "PBE0-D3(BJ)": -4.7, "r²SCAN-D4": -4.7, "ωB97M(2)": -4.3, "CCSD(T)": -4.9}, "spread_across_methods_in_powers_of_ten": 1.4, "in_ωB97M-V": {"set_by": "the saddle", "ΔH_kJ_per_mol": 211, "log10_of_the_prefactor_of_exp(−ΔH/RT)_per_s": 12.9}}}, "species": [{"species": "AgEt", "name": "ethylsilver", "formula": "C2H5Ag", "spin": "singlet", "spins_tried": ["singlet", "triplet"], "starts_relaxed": {"by the learned potential": 21, "by DFT, until clearly higher": 9}, "in_PBE0-D3(BJ)": {"bonds_to_the_centre": [{"ligand": "Et", "count": 1, "distances_Å": {"Ag–C": 2.109}, "bond_order": 0.92, "relaxed_force_constant_N_per_m": 152, "ligand's_intrinsic_charge_e": -0.26}], "centre's_charge_e": {"intrinsic": 0.26, "Bader": 0.16}, "dipole_moment_D": 1.59, "highest_filled_level_eV": -5.89, "orbital_gap_eV": 4.08, "zero_point_energy_kJ_per_mol": 167.7, "entropy_at_298_K_J_per_mol_K": 296, "strongest_harmonic_infrared_bands_[cm⁻¹,km/mol]": [[623, 35], [1042, 18], [1138, 149], [3001, 54], [3087, 25]], "atoms_Å": "Ag 0.000 0.000 0.000; C 0.273 2.962 -0.741; C 1.058 1.820 -0.129; H -0.041 2.746 -1.763; H -0.625 3.199 -0.168; H 0.881 3.876 -0.778; H 1.361 2.032 0.896; H 1.949 1.577 -0.709"}}, {"species": "AgH", "name": "silver monohydride", "formula": "HAg", "spin": "singlet", "spins_tried": ["singlet", "triplet"], "starts_relaxed": {"by the learned potential": 14, "by DFT, until clearly higher": 2}, "in_PBE0-D3(BJ)": {"bonds_to_the_centre": [{"ligand": "H", "count": 1, "distances_Å": {"Ag–H": 1.624}, "bond_order": 0.94, "relaxed_force_constant_N_per_m": 182, "ligand's_intrinsic_charge_e": -0.25}], "centre's_charge_e": {"intrinsic": 0.25, "Bader": 0.18}, "dipole_moment_D": 2.9, "highest_filled_level_eV": -6.82, "orbital_gap_eV": 4.75, "zero_point_energy_kJ_per_mol": 10.5, "entropy_at_298_K_J_per_mol_K": 205, "strongest_harmonic_infrared_bands_[cm⁻¹,km/mol]": [[1761, 68]], "atoms_Å": "Ag 0.000 0.000 0.000; H -0.021 0.575 1.519"}}, {"species": "C2H4", "name": "ethylene", "formula": "C2H4", "smiles": "C=C", "spin": "singlet"}], "run_times": ["search over shapes, conformers and spins, with the learned potential OrbMol-v2, 3 runs (2 to 8 atoms): 11 to 17 s each on 4 vCPUs (AMD EPYC).", "PBE0-D3(BJ) relaxations and vibrations, in the DFT code, 3 runs (2 to 8 atoms): 10 to 281 s each on 4 vCPUs (AMD EPYC).", "single points in four functionals, with PBE0's charges and bond orders, in the DFT code, 4 runs (2 to 8 atoms): 17 to 191 s each on 4 vCPUs (AMD EPYC).", "PBE0 single points without and with spin–orbit coupling, in the DFT code, 4 runs (2 to 8 atoms): 3 to 19 s each on 4 vCPUs (AMD EPYC).", "CCSD(T) in a triple-zeta basis, and MP2 in a quadruple-zeta one, in the DFT code, 2 runs (8 atoms): 23 to 33 s each on 8 vCPUs (AMD EPYC).", "CCSD(T) in a triple-zeta basis, and MP2 in a quadruple-zeta one, in the DFT code, 2 runs (2 to 6 atoms): 5 s each on 4 vCPUs (AMD EPYC).", "search for the saddle point, with the learned potential OrbMol-v2 (8 atoms): 96 s on 4 vCPUs (AMD EPYC).", "PBE0-D3(BJ) saddle search and vibrations, in the DFT code (8 atoms): 140 s on 4 vCPUs (AMD EPYC)."]}